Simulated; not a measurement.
{"formula": "Li3SrOsN3", "space_group": "R-3", "property": "electric field gradients and quadrupole couplings", "method": {"name": "r²SCAN", "program": "dft", "known_error": "These runs use the DFT code's usual PAW data, as the ground state did."}, "notes": ["The gradients are for atoms at rest. Vzz is the tensor's principal value of largest size. A coupling is the size of eQVzz/h, for the isotope's tabulated quadrupole moment Q (Stone, IAEA, INDC(NDS)-0833, 2021).", "Spin–orbit coupling is left out, which can move the gradients at and beside Os. In our tests it moved some heavy elements' by next to nothing, and Bi's in Bi₂Se₃ by over half.", "We haven't compared a gradient at Os with measurement, so the known error doesn't cover it.", "The gradient at Os depends on how its open d shell is filled, which spin–orbit coupling, left out here, can change. In our tests on four salts of Fe with nearly degenerate d orbitals, the splittings were mostly 1.6 to 3 times too large.", "The remaining notes are on the crystal's structure and ground state.", "The magnetic orders were compared without spin–orbit coupling, which is strong on Os, and can change which is lowest.", "r²SCAN can choose the wrong magnetic order, or give one to a crystal that really has none."], "caution": "Some of these results are doubtful; see the notes after them.", "values": {"sites": {"Li": {"Vzz_1e21_V_per_m2": -0.102, "asymmetry": 0.95, "isotope": "7Li", "quadrupole_coupling_size_MHz": 0.099, "highest_NQR_line_MHz": 0.056}, "Sr": {"Vzz_1e21_V_per_m2": -6.91, "asymmetry": 0.05, "isotope": "87Sr", "quadrupole_coupling_size_MHz": 50.9, "highest_NQR_line_MHz": 8.49}, "Os": {"Vzz_1e21_V_per_m2": 6.52, "asymmetry": 0.06, "Vzz_axis": "along c", "isotope": "189Os", "quadrupole_coupling_size_MHz": 136, "highest_NQR_line_MHz": 67.9}, "N": {"Vzz_1e21_V_per_m2": -2.95, "asymmetry": 0.5, "isotope": "14N", "quadrupole_coupling_size_MHz": 1.46, "highest_NQR_line_MHz": 1.27}}}, "structure": {"cell": {"a": 5.874, "c": 19.557}, "sites": [["Li", "18f", 0.0246, 0.3934, 0.3686], ["Sr", "6c", 0, 0, 0.1624], ["Os", "6c", 0, 0, 0.4387], ["N", "18f", 0.0041, 0.3072, 0.5935]], "relaxed_in": "r²SCAN", "starting_structure": "a calculated one, made by putting other elements into a structure from the Materials Project or the Crystallography Open Database and relaxing it with the learned potential PET-OMat"}, "ground_state": {"method": "r²SCAN", "program": "dft", "energy_above_hull_meV_per_atom": 20, "magnetic_order": "antiferromagnetic"}, "notes_on_the_results": {"notes": ["By Löwdin's projections in the DFT code, Os's d orbitals hold 6.38 electrons, and dxy + dx²−y² − (dxz + dyz)/2 − dz² is −0.36, with z along the axis of Vzz. These counts move charge from anions to cations, so they compare only between sites with like neighbours, and to about 0.03 electron. A positive imbalance makes Vzz more positive, but uneven p orbitals, which aren't counted, often outweigh it.", "The gradients are those of the magnetic state, whose order, uneven filling of the orbitals or slight distortion can give a site a gradient or an asymmetry that the structure's symmetry forbids. Where it makes a site's atoms differ, the largest is given. Vzz runs from −2.95 to −2.84 at N. An NQR line leaves out the hyperfine field of that order, which would split it.", "Where the asymmetry is near 1, Vzz's sign and axis say little.", "The remaining notes are on the crystal's structure and ground state.", "Calculated moments can open a gap as narrow as this crystal's in one that is really a metal, as r²SCAN's do in TaSe₂, though a real gap may also be wider."]}, "run_times": {"this_property": ["r²SCAN single point with electric field gradients (32 atoms, 100 k-points, spin-polarised): 72 s on 16 vCPUs (Intel Xeon).", "r²SCAN single point (32 atoms, 100 k-points, spin-polarised): 86 s on 16 vCPUs (Intel Xeon).", "Together these used 42 vCPU-minutes."]}}